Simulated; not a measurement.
{"formula": "C11H15NO7S2V", "space_group": "P-1", "property": "refractive index and optical absorption", "method": {"name": "r²SCAN+rVV10 by independent particles, moved to HSE06's gap, without excitons, local fields, phonons or spin–orbit coupling", "program": "dft", "known_error": "We have no test on magnets, and in our tests on 54 other crystals with direct gaps over 1.2 eV, it missed the refractive index measured below the gap by 3% on average."}, "notes": ["The onsets share the error of HSE06's gap. In our tests on seven magnetic oxides of Ti or V, HSE06's gap was 0.9 to 2.2 eV wider than the measured one.", "Coordinates of k are in the reciprocal axes of the conventional cell.", "The remaining notes are on the crystal's structure and ground state.", "Without a U, the gap in r²SCAN+rVV10 of a compound with moments on an open d shell can be several times too narrow.", "r²SCAN+rVV10 can choose the wrong magnetic order, or give one to a crystal that really has none."], "caution": "Some of these results are doubtful; see the notes after them.", "values": {"refractive_index_at_long_wavelengths": 1.71, "electronic_permittivity": 2.93, "refractive_index_at_589_nm": 1.74, "refractive_index_at_589_nm_by_polarisation": {"at 10° from c": 1.61, "at 35° from a": 1.8, "at 5° from b": 1.81}, "birefringence_at_long_wavelengths": 0.191, "birefringence_at_589_nm": 0.208, "abbe_number": 34, "onset_of_direct_absorption_at_1_per_μm_eV": 3.64, "onset_above_band_gap_eV": 0.05, "onset_of_direct_absorption_at_10_per_μm_eV": 3.99, "direct_absorption_at_589_nm_per_μm": 0, "efficiency_of_an_ideal_solar_cell_0.5_μm_thick_by_direct_absorption_percent": 0.5}, "structure": {"cell": {"a": 8.245, "b": 9.044, "c": 11.21, "alpha": 82.39, "beta": 68.68, "gamma": 70.34}, "sites": [["N", "2i", 0.1965, 0.0848, 0.263], ["H", "2i", 0.0106, 0.3063, 0.8776], ["H", "2i", 0.0264, 0.785, 0.3588], ["H", "2i", 0.1045, 0.8394, 0.0676], ["H", "2i", 0.1288, 0.1114, 0.9246], ["H", "2i", 0.2167, 0.4918, 0.9817], ["H", "2i", 0.2248, 0.3086, 0.6602], ["H", "2i", 0.2921, 0.098, 0.6462], ["H", "2i", 0.3127, 0.5065, 0.8105], ["H", "2i", 0.3219, 0.489, 0.4815], ["H", "2i", 0.3387, 0.6464, 0.2197], ["H", "2i", 0.3756, 0.6036, 0.9084], ["H", "2i", 0.4346, 0.432, 0.3172], ["H", "2i", 0.4646, 0.189, 0.6185], ["H", "2i", 0.4325, 0.2068, 0.8845], ["H", "2i", 0.4377, 0.6297, 0.5758], ["V", "2i", 0.1088, 0.3374, 0.2792], ["C", "2i", 0.0016, 0.795, 0.0591], ["C", "2i", 0.074, 0.0109, 0.3213], ["C", "2i", 0.1104, 0.8748, 0.6088], ["C", "2i", 0.1224, 0.8492, 0.3106], ["C", "2i", 0.2671, 0.5657, 0.901], ["C", "2i", 0.3014, 0.7712, 0.2343], ["C", "2i", 0.3313, 0.2036, 0.6123], ["C", "2i", 0.3684, 0.0128, 0.1943], ["C", "2i", 0.4278, 0.3986, 0.4152], ["C", "2i", 0.4281, 0.8517, 0.1756], ["C", "2i", 0.4757, 0.1274, 0.1441], ["O", "2i", 0.0537, 0.5263, 0.279], ["O", "2i", 0.066, 0.3249, 0.1111], ["O", "2i", 0.1139, 0.7286, 0.6243], ["O", "2i", 0.1659, 0.2832, 0.4423], ["O", "2i", 0.2425, 0.919, 0.5454], ["O", "2i", 0.3601, 0.9157, 0.9191], ["O", "2i", 0.3781, 0.272, 0.1751], ["S", "2i", 0.0819, 0.7383, 0.897], ["S", "2i", 0.3632, 0.2241, 0.4458]], "relaxed_in": "r²SCAN+rVV10", "starting_structure": "a measured one from the Crystallography Open Database"}, "ground_state": {"method": "r²SCAN+rVV10", "program": "dft", "energy_above_hull_meV_per_atom": 201, "magnetic_order": "ferromagnetic", "kind_of_order_is_decided_in_this_method": false}, "notes_on_the_results": {"notes": ["Every transition is moved up by 1.89 eV, which makes the least direct gap 3.61 eV, as in HSE06. That is also its band gap, to within 0.02 eV.", "The transition across r²SCAN+rVV10's least direct gap, at the zone-boundary point k = (0.5, 0, 0.5), is weak: its Kane energy 2|p|²/m is 0.02 eV, as a mean over polarisations. That is summed over the 2 transitions within about 0.03 eV of the lowest. The first transition at that point whose mean Kane energy is 1 eV or more lies 2.53 eV higher.", "Some polarisation reaches 1 per μm at 3.62 eV, and each has done so by 5.18 eV. But they don't all reach it at once until 5.34 eV.", "Up to 11 eV, the mean ε₂, smoothed by 0.1 eV, has 6 peaks, of which the lowest in energy and the most prominent are 0.47 at 4.0 eV, 2.7 at 6.3 eV, 3.0 at 7.0 eV and 2.2 at 8.2 eV.", "The shift exceeds the gap that it corrects, so the strength of the absorption near the edge is uncertain. Where that absorption is strong, the index is uncertain too, even at long wavelengths. In a magnet one shift for all transitions is crude, and those within an ion's own shell, which colour many such crystals, are missing.", "The remaining notes are on the crystal's structure and ground state.", "The magnetic order is undecided, since the lowest states are too close to rank with confidence."]}, "run_times": {"this_property": ["HSE06 single point with band energies (74 atoms, 12 k-points, bands at 7 k-points, spin-polarised): 84 s on 32 vCPUs (Intel Xeon).", "r²SCAN+rVV10 single point with independent-particle optics (74 atoms, 60 k-points, 320 bands, k·p interpolation between the k-points, spin-polarised): 5.5 min on 16 vCPUs (Intel Xeon).", "r²SCAN+rVV10 single point with independent-particle optics (74 atoms, 60 k-points, 1 k-point for the optics, 106 empty bands, spin-polarised): 4.1 min on 16 vCPUs (Intel Xeon).", "Together these used 3.3 vCPU-hours."]}}